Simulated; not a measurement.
{"formula": "FeRhSe4", "space_group": "P2_1/c", "property": "Bader charges", "method": {"name": "r²SCAN, with Bader's analysis of the density", "program": "our DFT code", "known_error": "In our tests on over 100 crystals, our DFT code's and VASP's mean charges of an element differed by 0.01 e in the median, and by about 0.3 e at most, in perchlorates, where our DFT code's match a calculation with all the electrons."}, "notes": ["Sites are numbered by element in the order of the structure's list, and are given only where an element's atoms differ by 0.05 e or more.", "A Bader charge is not an oxidation state: in a salt it's usually smaller, and in an alloy it also counts how the atoms share the space.", "Our own script averages the atoms' charges, and gives any maximum of the density on a bond between two like atoms of a non-metal or metalloid to those atoms.", "Electrons between the atoms, as in an electride, count as an atom's unless the density has a maximum there.", "The remaining notes are on the crystal's structure and ground state.", "Without a U, r²SCAN can turn an insulating sulfide or selenide with moments into a metal, as r²SCAN did GaV₄S₈ in our tests, though most such metals had no gap in HSE06 either.", "r²SCAN can give a metal moments that are too large, or that the real one lacks, and can choose the wrong order."], "values": {"mean_charges_e": {"Fe": 0.86, "Rh": 0.3, "Se": -0.29}, "charges_of_unlike_sites_e": {"Se1": -0.36, "Se2": -0.22}, "mean_basin_volumes_Å3": {"Fe": 11.3, "Rh": 15.7, "Se": 20.9}}, "structure": {"cell": {"a": 6.081, "b": 6.011, "c": 6.043, "beta": 89.41}, "sites": [["Fe", "2a", 0, 0, 0], ["Rh", "2d", 0.5, 0, 0.5], ["Se", "4e", 0.1196, 0.1191, 0.6186], ["Se", "4e", 0.3783, 0.6197, 0.6218]], "relaxed_in": "r²SCAN", "starting_structure": "a calculated one, made by putting other elements into a structure from the Materials Project or the Crystallography Open Database and relaxing it with the learned potential PET-OMat"}, "ground_state": {"method": "r²SCAN", "program": "our DFT code", "energy_above_hull_meV_per_atom": 66, "magnetic_order": "antiferromagnetic"}, "run_times": {"this_property": ["Our DFT code, r²SCAN single point with Bader charges (12 atoms, 392 k-points, spin-polarised): 4.3 min on 16 vCPUs (Intel Xeon)."]}}